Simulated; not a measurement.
{"formula": "Ti2I3Br", "space_group": "Pmn2_1", "property": "Bader charges", "method": {"name": "r²SCAN+U+rVV10 (U = 1.4 eV on Ti), with Bader's analysis of the density", "program": "our DFT code", "known_error": "In our tests on over 100 crystals, our DFT code's and VASP's mean charges of an element differed by 0.01 e in the median, and by about 0.3 e at most, in perchlorates, where our DFT code's match a calculation with all the electrons."}, "notes": ["A Bader charge is not an oxidation state: in a salt it's usually smaller, and in an alloy it also counts how the atoms share the space.", "Our own script averages the atoms' charges, and gives any maximum of the density on a bond between two like atoms of a non-metal or metalloid to those atoms.", "The values leave out spin–orbit coupling.", "The remaining notes are on the crystal's structure and ground state.", "In our tests on five chlorides and bromides, the gap in r²SCAN with a U was up to 1.5 eV too narrow.", "r²SCAN+U+rVV10 can choose the wrong magnetic order, or give one to a crystal that really has none."], "caution": "The crystal's structure or ground state is in some doubt; see the notes after the results.", "values": {"mean_charges_e": {"Ti": 1.39, "I": -0.68, "Br": -0.75}, "mean_basin_volumes_Å3": {"Ti": 13.5, "I": 44.4, "Br": 37.2}}, "structure": {"cell": {"a": 4.127, "b": 7.118, "c": 13.483}, "sites": [["Ti", "2a", 0, -0.0889, -0.0031], ["Ti", "2a", 0, 0.5788, 0.5], ["I", "2a", 0, 0.251, 0.3705], ["I", "2a", 0, 0.2517, 0.874], ["I", "2a", 0, 0.9204, 0.6216], ["Br", "2a", 0, 0.583, 0.1046]], "relaxed_in": "r²SCAN+U+rVV10 (U = 1.4 eV on Ti)", "starting_structure": "a calculated one, made by putting other elements into a structure from the Materials Project or the Crystallography Open Database and relaxing it with the learned potential PET-OMat"}, "ground_state": {"method": "r²SCAN+U+rVV10", "program": "our DFT code", "energy_above_hull_meV_per_atom": 10, "magnetic_order": "antiferromagnetic"}, "notes_on_the_results": {"notes": ["The remaining notes are on the crystal's structure and ground state.", "The crystal's relaxation moved far from the starting structure."]}, "run_times": {"this_property": ["Our DFT code, r²SCAN+U+rVV10 single point with Bader charges (12 atoms, 96 k-points, spin-polarised): 93 s on 16 vCPUs (Intel Xeon)."]}}